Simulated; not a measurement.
{"formula": "ErRu2P2", "space_group": "I4/mmm", "property": "plasma frequency and Fermi velocity", "method": {"name": "r²SCAN", "program": "Our DFT code and BoltzTraP2 26.3.1", "known_error": "In our tests on 28 metals, its plasma frequencies missed the measured ones by 13% in the median and were mostly too high, most of all in the magnets Fe and FeSn, at 1.7 and 2.6 times the measured."}, "notes": ["BoltzTraP2 interpolated the bands from 264 irreducible k-points. The sums over the Fermi surface are at 300 K, without spin–orbit coupling. The plasma frequency is Drude's, unscreened. All electrons are taken to have one mean free path λ, which isn't calculated. Correlations that make electrons heavier are left out.", "The remaining notes are on the crystal's structure and ground state.", "Er is calculated as trivalent, with its 4f electrons held in the core, so their moment and levels are left out. Its PAW file is pslibrary's, regenerated with an added f projector that was set by agreement with VASP."], "structure": {"cell": {"a": 4.023, "c": 9.444}, "sites": [["Er", "2a", 0, 0, 0], ["Ru", "4d", 0, 0.5, 0.25], ["P", "4e", 0, 0, 0.3757]], "relaxed_in": "r²SCAN", "starting_structure": "a calculated one from the Materials Project"}, "values": {"plasma_frequency_eV": 4.38, "rms_fermi_velocity_1e5_m_per_s": 5.61, "resistivity_times_mean_free_path_1e-16_ohm_m2": 15.9, "lowest_plasma_frequency_eV": 3.8, "highest_plasma_frequency_eV": 5.36, "resistivity_times_mean_free_path_along_best_axis_1e-16_ohm_m2": 11.4, "resistivity_times_mean_free_path_along_worst_axis_1e-16_ohm_m2": 19.7}, "ground_state": {"method": "r²SCAN", "program": "our DFT code", "energy_above_hull_meV_per_atom": 0, "magnetic_order_without_4f_moments": "none"}, "notes_on_the_results": {"notes": ["The plasma frequency is 3.80 eV in the ab plane and 5.36 along c, with a root mean square of 4.38.", "The resistivity times λ is 19.7 × 10⁻¹⁶ Ω m² in the ab plane and 11.4 along c, with a harmonic mean of 15.9."]}, "run_times": {"this_property": ["Our DFT code, r²SCAN single point with band energies, 3 runs (5 atoms, 600 k-points): from 9 s (bands at 100 k-points) to 10 s (bands at 320 k-points) on 4 vCPUs (AMD EPYC), summing to 29 s.", "BoltzTraP2, band interpolation and Boltzmann transport, 2 runs (5 atoms): 7 s (4 bands, 100 irreducible k-points) and 7 s (3 bands, 264 irreducible k-points) on 4 vCPUs (AMD EPYC).", "Together these used 2.9 vCPU-minutes."]}}